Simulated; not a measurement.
{"formula": "LaScZnAl", "space_group": "F-43m", "property": "optical response and colour of a metal", "method": {"name": "r²SCAN", "program": "dft", "known_error": "In our tests on 21 metals, its reflectance near 633 nm missed the measured one by 4 percentage points in the median, but by 19 to 28 in copper, TiN and AuAl₂, and in an earlier test by 38 in VN."}, "notes": ["The spectrum is that of independent particles, without local fields or spin–orbit coupling. The free electrons' damping isn't calculated, but taken as 0.1 eV. The transitions between bands are smeared by 0.1 eV, and their lifetimes, which would smooth peaks and dips, are left out.", "A reflectance is a flat surface's at normal incidence, and the colour is that of its mirror reflection in daylight. They and ε are means over polarisations. The film is free-standing and has that mean ε, and the sunlight is AM1.5G. The sphere is far smaller than the wavelength, and a value for a range is a mean over photon energy. The dip is the lowest clear local minimum from 390 to 750 nm, and its place is only rough.", "r²SCAN misplaces the f levels of La, so the transitions from or to them are unreliable.", "The lowest plasmon is taken as the first energy at which ε₁ rises through zero with an ε₂ under 2, or under 5 if that zero is sharp. The strongest peak of energy loss can lie far higher. Over 8 eV ε₁ often grazes zero, so the plasmon can be many eV wide, and another zero could have counted. Its energy hasn't been tested against measurement."], "structure": {"cell": {"a": 7.186}, "sites": [["La", "4a", 0, 0, 0], ["Sc", "4b", 0.5, 0.5, 0.5], ["Zn", "4c", 0.25, 0.25, 0.25], ["Al", "4d", 0.75, 0.75, 0.75]], "relaxed_in": "r²SCAN", "starting_structure": "a calculated one from the Alexandria database"}, "values": {"unscreened_plasma_energy_of_free_electrons_eV": 3.3, "lowest_plasmon_eV": 12.73, "interband_onset_eV": null, "reflectance_percent": {"450 nm": 56, "550 nm": 53, "633 nm": 57, "650 nm": 58}, "permittivity_at_633_nm": {"ε1": -0.59, "ε2": 25}, "dip_in_reflectance": {"wavelength_nm": 520, "reflectance_percent": 51}, "interband_ε2": {"0.5 eV": 38, "0.75 eV": 23, "1 eV": 28, "1.25 eV": 26, "1.5 eV": 28, "2 eV": 23, "3 eV": 16, "5 eV": 4.4}, "plasmonic_quality_−ε1/ε2_at_633_nm": 0.02, "colour_CIELAB": {"L*": 79, "a*": 4, "b*": -2, "C*": 5}, "sunlight_absorbed_by_an_opaque_piece_percent": 44, "daylight_through_a_10_nm_film_percent": 21, "absorption_of_a_small_sphere_in_water_um2_per_um3": {"400 to 700 nm": 13, "700 to 1350 nm": 4.3}, "mean_interband_ε2_from_800_to_2500_nm": 27}, "ground_state": {"method": "r²SCAN", "program": "dft", "energy_above_hull_meV_per_atom": 96, "magnetic_order": "none"}, "notes_on_the_results": {"notes": ["The mean ε₁ first rises through zero at 0.65 eV, but with an ε₂ of 30 that is too damped to count as a plasmon. The lowest zero that is sharp, or has little loss, is the plasmon at 12.73 eV.", "Up to 8 eV, the mean ε₂ of the transitions between bands has local peaks of 38 at 0.5 eV and 9.9 at 5.7 eV. It is already over 1 at 0.3 eV, the lowest energy that is looked at, so no onset is given. A clear window, in which it stays under 1 just above the plasmon, is looked for only where the plasmon lies under 5 eV.", "Between 0.5 and 5 eV, a small sphere of it in water absorbs with its most prominent peak at 4.64 eV, where its cross-section for each volume is 123 μm² per μm³ and ε is −2.6 + 3.8i. The sphere's plasmon needs ε₁ near −3.5 and a small ε₂."]}, "run_times": {"this_property": ["r²SCAN single point with independent-particle optics (4 atoms, 9×9×9 k-mesh, 64 bands, k·p interpolation between the k-points): 24 s on 4 vCPUs (AMD EPYC)."]}}